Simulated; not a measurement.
{"formula": "HfCrCo4", "space_group": "F-43m", "property": "orbital make-up of the electronic states", "method": {"name": "r²SCAN, with Löwdin's projections of the states", "program": "our DFT code", "known_error": "In our tests on 61 crystals, our DFT code and VASP agreed within 0.05 eV on a centre and 1 point on a share nine times in ten, but another choice of orbitals often changes a share by 10 to 60% of itself, and typically moves a centre by 0.1 eV, or by 0.3 for an early metal's d and 0.7 for a metal's p."}, "notes": ["Our DFT code projects the states on free atoms' orbitals, made orthogonal by Löwdin's method, and our own script averages over energy, so counts and shares are approximate.", "A shell's centre is the mean energy of the middle 80% of its filled states, over all its element's atoms, and its marks are the means around their 10% and 90% points. Its count includes its share of the bonds, so a formally empty shell has one too.", "Energies are from the Fermi level, and states are counted down to −12 eV, or −17 for Hf 5d and Cr 3d. A shell may have gaps between its marks, so its centre is a mean and needn't be a level. Weight in a distant band can pull a mark far out, and the centre too.", "Densities of states are of both spins, and are converged to about 5%, except beside narrow peaks and in dips. Those at the Fermi level are averaged over about 0.1 eV, so beside a steep edge they take in its tail.", "The rest of the states lies in shells that aren't named, such as most elements' outer s, or in no orbital, as between the atoms. Most metals' empty p shells aren't projected on, so their neighbours' counts and shares take in part of that weight.", "These states are calculated without spin–orbit coupling, which would split Hf 5d.", "The remaining notes are on the crystal's structure and ground state.", "r²SCAN puts the magnetic metals Cr, Fe and Co too low in energy beside many of their compounds, so one that has been made can seem unstable, most of all where that element is among its competing phases.", "r²SCAN can give a metal moments that are too large, or that the real one lacks, and can choose the wrong order."], "structure": {"cell": {"a": 6.776}, "sites": [["Hf", "4a", 0, 0, 0], ["Cr", "4c", 0.25, 0.25, 0.25], ["Co", "16e", 0.6248, 0.6248, 0.6248]], "relaxed_in": "r²SCAN", "starting_structure": "a calculated one from the Alexandria database"}, "values": {"filled_shells": {"Hf 5d": {"electrons_per_atom": 3.3, "centre_eV": -2.67, "lower_mark_eV": -5.0, "upper_mark_eV": -0.7}, "Cr 3d": {"electrons_per_atom": 5.1, "centre_eV": -1.6, "lower_mark_eV": -4.0, "upper_mark_eV": -0.5}, "Co 3d": {"electrons_per_atom": 7.7, "centre_eV": -2.74, "lower_mark_eV": -4.6, "upper_mark_eV": -1.0}}, "states_at_the_fermi_level_per_eV_per_atom": 1.23, "mean_states_per_eV_per_atom_in_ranges_from_the_fermi_level": {"−1.5 to 0 eV": 1.15, "−0.3 to 0 eV": 0.94, "0 to 0.3 eV": 1.11, "0 to 1.5 eV": 0.88}, "shares_at_the_fermi_level_percent": {"Co 3d": 74, "Hf 5d": 10, "Cr 3d": 8, "the rest": 7}, "states_at_the_fermi_level_per_eV_per_atom_of_its_element": {"Hf 5d": 0.77, "Cr 3d": 0.59, "Co 3d": 1.37}}, "ground_state": {"method": "r²SCAN", "program": "our DFT code", "energy_above_hull_meV_per_atom": 43, "magnetic_order": "ferromagnetic"}, "notes_on_the_results": {"notes": ["Within 1.5 eV of the Fermi level the density of states, per eV and atom and averaged over about 0.1 eV, is highest (2.06) at −1.20 eV. Within 1.5 eV of the Fermi level it is lowest (0.27) at +1.40 eV."]}, "run_times": {"this_property": ["Our DFT code, r²SCAN single point with density of states (6 atoms, 9×9×9 k-mesh, 17×17×17 k-mesh for the density of states, spin-polarised): 83 s on 4 vCPUs (AMD EPYC)."]}}